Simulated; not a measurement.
{"fragment": "SiH3", "formula": "SiH3", "covered_by": "Me-amd*, 4 in the cell, or 2.7 a nm²", "abbreviations": {"Me-amd": "N,N'-dimethylacetamidinate, C4H9N2"}, "face": "CoSi₂(111)", "about": "Part of a network of reactions for the thermal atomic layer deposition of CoSi2 on itself. The slab was cut from the crystal at rev-vdW-DF2's lattice (a = 5.349 Å), and is 10.7 Å thick, with its lowest 50% of atoms held and Si outermost. In rev-vdW-DF2 it had the lowest surface energy of 18 endings of 9 low-index faces that aren't polar, each in its smallest cell, at chemical potentials midway between those of the film's equilibria with its two neighbouring solids. In rev-vdW-DF2's tests of this slab with Cl, CO and an adatom, a finer k-mesh than the energies' moved an energy of adsorption by up to 0.02 eV (1.6%), a wider cell (where the site was the same) by 0.01 eV (1.2%), and more held layers by 0.09 eV (7.5%), where the percentages are of those energies' mean size.", "method": "Plane-wave PAW DFT in our DFT code. rev-vdW-DF2 made the structures and vibrations, from starts that learned potentials proposed, and r²SCAN+rVV10, optB88-vdW and RPBE are single points on those structures. optB88-vdW is close kin to rev-vdW-DF2, so their agreement shows little. RPBE has no dispersion, so it binds large fragments too weakly, to the slab and to each other. A star marks what is adsorbed. Energies are electronic, with no zero-point energy unless they say so. PET-MAD ran with D3 dispersion. The slab is Co48Si96, with its lowest 72 atoms held, in a cell of 1.49 nm² by 27.5 Å, with a dipole correction. Its k-mesh is 2×2 shifted for structures and 3×3 shifted for energies, which are extrapolated from a Gaussian smearing of 0.2 eV. Each energy had a search for lower electronic states. rev-vdW-DF2's also tested for a magnet, and the other methods have spin only where it found one. In a bond or a structure the slab's atoms are marked (s) and the layer's (l), and z is from the slab's highest atom under the layer alone. Atoms count as bonded within 1.22 times the sum of their covalent radii plus 0.1 Å, and hollows of different stacking aren't told apart. Wavenumbers are with the slab held still, so by the reduced mass the stretch of a bond to one of its atoms is too low, by up to about half where that atom is much the lighter. The layer is held still too, so the stretch of a heavy atom's bond to one of its light atoms can be several times too low. The layer's copies are spectators, and whatever the equation names is added to them. Every structure has that same count, which stay whole on the slab but are arranged anew, and its energy is taken against the layer alone, as its own search arranged it, which needn't be the lowest way. What is added can squeeze the spectators into the rest of a small cell, which can cost more than on a wide face at this coverage. Only a metal atom that is added, bare or in a complex, may bond to spectators, and not if one of its ligands is their like. Any other bond to one counts as another species, and so as another step. Whether such a layer would form, or last at a process's temperature, isn't tested here.", "the_layer_alone_in_rev-vdW-DF2": {"copies_by_their_bonds": {"N to 1 Co; N to 1 Si": 3, "N to 1 Co and 1 Si; N to 1 Si": 1}}, "known_errors": ["Against 9 binding energies of H, O and small molecules on Ru, Rh and Ir, derived from measurements, the mean absolute error was 0.33 eV (29% of the mean size) in rev-vdW-DF2, 0.49 (43%) in r²SCAN+rVV10, 0.33 (29%) in optB88-vdW and 0.29 (25%) in RPBE. In rev-vdW-DF2, all of them were too strong. RPBE's error is mostly that of NH₃ and two alkanes, which it binds too weakly or not at all. In rev-vdW-DF2, 7 differences between them of over 0.2 eV (0.61 on average) were 25% off, and 100% had the right sign. So rev-vdW-DF2 missed our pass mark (0.2 eV and 25%, with differences under 50% off and 85% right in sign). Trends between faces are barely tested. No measured case had a halogen, a precursor or a large ligand, or was on Mo or a compound.", "That check is of clean faces. Among spectators only two values were checked, water's binding among O on Ru and CO's barrier to burning among O on Rh (with 0.44 of a layer, against the measured 0.5), and the mean absolute error was 0.18 eV (20% of the mean size) in rev-vdW-DF2, 0.33 (37%) in r²SCAN+rVV10, 0.18 (21%) in optB88-vdW and 0.27 (30%) in RPBE. These are too few for a pass.", "A lower arrangement may exist. A fragment that is no step's reactant has seldom had such a start.", "Of 161 random states and tops on covered faces, a search twice as long from another seed found one lower by over 0.1 eV for 29 (18%), by 1.12 eV at most, and only a higher one for 25. It found one for 1 of the 2 that had none.", "In 14 random cases with no spin in the narrower cells, VASP's r²SCAN+rVV10 gave the saddles' heights over their two ends within 0.008 eV of this program's on average (1.0% of their mean size), and 0.04 eV at worst."], "search": "The learned potential PET-MAD relaxed 68 starts, and then 32 changes to the lowest. Another learned potential relaxed the lowest again. DFT relaxed 4 of the proposed structures.", "reaction": "SiH4(g) → SiH3* + 0.5 H2(g)", "its_energy_eV": {"covered": {"rev-vdW-DF2": -1.09, "r²SCAN+rVV10": -1.09, "optB88-vdW": -1.16, "RPBE": -0.42, "range": "0.74 eV, 79% of their mean size (0.07 eV without RPBE)", "signs": "agree"}, "clean": {"rev-vdW-DF2": -0.88, "r²SCAN+rVV10": -1.02, "optB88-vdW": -0.81, "RPBE": -0.46}}, "rise_from_the_clean_face_eV": {"rev-vdW-DF2": -0.21, "r²SCAN+rVV10": -0.07, "optB88-vdW": -0.35, "RPBE": 0.04, "range": "0.39 eV, 233% of their mean size (0.28 eV without RPBE)", "signs": "differ, but only by RPBE's"}, "in_rev-vdW-DF2": {"bonded": "Si to 1 Co and 2 Si", "bonded_on_the_clean_face": "Si to 1 Co and 3 Si", "bonds_to_the_slab_Å": {"Si1–Co(s)": [2.31], "Si1–Si(s)": [2.87, 2.88]}, "own_bonds_Å": {"Si1–H2": 1.52, "Si1–H3": 1.51, "Si1–H4": 1.51}, "bader_charge_e": -0.11, "bader_charges_e": {"Si1": 1.87, "H2": -0.67, "H3": -0.66, "H4": -0.66}, "work_function_eV": {"the_layer_alone": 2.35, "with_it": 2.6}, "wavenumbers_cm-1": "105 144 236 274 509 523 869 910 923 1973 2044 2073", "to_the_nearest_spectators_Å": ["H2–H(l) 2.21", "H4–C(l) 2.53", "H3–C(l) 2.58"], "structure_Å": "Si1 0.00 0.00 1.76; H2 1.29 0.25 2.53; H3 -0.50 -1.27 2.41; H4 -0.93 1.01 2.39; Co(s) 0.10 0.05 -0.55; Si(s) -2.17 0.05 -0.12; Si(s) 1.31 -1.76 -0.10; H(l) 3.28 -0.56 3.06; C(l) -0.95 3.54 2.40; C(l) -0.82 -3.82 2.40"}, "notes": ["Some of the clean face's values are from a cell of another width."], "run_times": ["a search for a fragment's layers with the learned potential PET-MAD (249 atoms): 7,604 s on 16 vCPUs (AMD EPYC).", "anneals by molecular dynamics, and relaxations with a learned potential, and not DFT (204 atoms): 134 s on one shared H100.", "relaxations with a learned potential, and not DFT, 2 runs (204 to 208 atoms): 2 s each on one shared H100.", "rev-vdW-DF2 relaxation of a slab in our DFT code, 8 runs (204 to 208 atoms): 176 to 642 s each on 16 vCPUs (AMD EPYC, Intel Xeon).", "rev-vdW-DF2 single point on a slab in our DFT code, with a search for lower electronic states, 3 runs (204 to 208 atoms): 378 to 492 s each on 32 vCPUs (AMD EPYC, Intel Xeon).", "a search for a fragment's poses with the learned potential PET-MAD (148 atoms): 217 s on 16 vCPUs (AMD EPYC).", "a search for a fragment's poses among spectators with the learned potential PET-MAD (208 atoms): 1,190 s on 16 vCPUs (AMD EPYC).", "r²SCAN+rVV10 single point on a slab in our DFT code, with a search for lower electronic states, 2 runs (204 to 208 atoms): 180 to 186 s each on 32 vCPUs (AMD EPYC).", "optB88-vdW single point on a slab in our DFT code, with a search for lower electronic states, 2 runs (204 to 208 atoms): 50 to 84 s each on 32 vCPUs (AMD EPYC).", "RPBE single point on a slab in our DFT code, with a search for lower electronic states, 2 runs (204 to 208 atoms): 52 to 65 s each on 32 vCPUs (AMD EPYC).", "rev-vdW-DF2 single point on a slab in our DFT code, with a search for lower electronic states (204 atoms): 98 s on 16 vCPUs (Intel Xeon).", "rev-vdW-DF2 force constants of an adsorbate by finite differences in our DFT code (208 atoms): 2,313 s on 16 vCPUs (Intel Xeon)."]}